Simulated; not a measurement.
{"material": "amorphous Al₅₄Si₄₆ oxide", "nominal_atomic_percent": {"Al": 19.78, "O": 63.37, "Si": 16.85}, "how_its_cells_were_made": "The learned potential PET-MAD-S 1.6 cooled 6 melts of about 101 atoms (starting temperature 3800 to 4200 K) at 84 to 92 K/ps, with its pressure corrected to DFT's, to 45% of their starting temperature, and then to 300 K in a few ps. VASP, in r²SCAN+rVV10 without spin, then relaxed each glass's atoms and volume at 0 K. Springs kept the hot anions from pairing. So fast a quench leaves more disorder than a real glass has, and the composition may really crystallise or unmix.", "cell": "Number 2 of 6. One cell's values scatter about the glass's.", "atoms_in_the_cell": {"Al": 20, "O": 64, "Si": 17}, "structure": {"method": "A learned potential's quench, last relaxed in r²SCAN+rVV10 by our DFT code.", "cubic_cell_side_angstrom": 10.737, "positions_angstrom": {"Al": [[1.44, 7.06, 7.78], [8.69, 1.47, 9.36], [1.99, 7.06, 2.02], [9.34, 8.22, 2.08], [8.67, 8.78, 5.79], [4.42, 10.29, 7.09], [3.61, 6.5, 10.01], [8.73, 1.48, 6.12], [2.79, 9.35, 9.37], [1.96, 10.38, 2.47], [9.01, 4.78, 10.14], [4.86, 5.33, 4.79], [3.32, 3.6, 6.2], [6.86, 6.58, 9.8], [0.19, 1.65, 0.94], [0.97, 4.82, 0.02], [0.71, 7.44, 4.54], [2.67, 2.39, 1.0], [10.13, 5.6, 2.54], [8.93, 7.6, 8.35]], "O": [[5.11, 3.7, 5.67], [2.46, 7.46, 3.94], [8.4, 6.03, 9.02], [1.28, 6.77, 0.25], [10.32, 1.67, 2.54], [2.64, 8.85, 1.88], [1.12, 3.18, 0.65], [3.69, 6.91, 1.06], [4.13, 9.25, 10.47], [4.81, 0.8, 5.76], [10.07, 5.23, 0.75], [0.8, 2.91, 6.93], [2.73, 7.56, 8.85], [1.29, 5.4, 7.38], [9.75, 8.23, 0.4], [5.95, 5.99, 3.62], [9.81, 2.37, 5.03], [10.41, 8.76, 5.13], [2.68, 2.17, 5.57], [6.35, 0.5, 1.74], [8.09, 9.37, 2.41], [8.97, 10.6, 5.18], [3.93, 9.27, 5.52], [9.16, 1.61, 7.73], [1.28, 9.36, 10.23], [5.92, 10.06, 3.97], [7.41, 0.24, 9.41], [3.57, 3.68, 7.88], [7.24, 5.28, 0.27], [10.72, 7.6, 8.78], [1.07, 3.27, 4.1], [5.22, 6.55, 9.48], [3.15, 4.72, 4.62], [0.79, 0.59, 5.32], [5.44, 3.85, 9.68], [1.82, 0.87, 1.27], [2.86, 4.86, 10.08], [8.47, 9.25, 7.53], [9.91, 1.15, 10.48], [7.52, 7.98, 4.75], [5.51, 8.7, 1.88], [3.22, 3.27, 2.39], [9.4, 4.16, 3.07], [8.04, 3.18, 10.01], [7.91, 2.08, 3.23], [3.31, 0.1, 3.47], [8.54, 6.69, 2.72], [3.05, 10.34, 8.02], [7.44, 8.24, 9.42], [6.25, 3.05, 1.35], [9.55, 4.54, 6.9], [7.1, 1.98, 5.93], [0.2, 7.39, 2.69], [7.95, 5.43, 5.03], [4.35, 6.68, 5.79], [5.88, 9.66, 7.67], [3.52, 2.29, 10.25], [5.46, 2.08, 3.68], [1.82, 7.75, 6.2], [9.16, 7.12, 6.64], [1.53, 5.31, 2.49], [0.37, 9.99, 3.11], [10.54, 5.96, 4.78], [10.65, 4.33, 9.26]], "Si": [[9.32, 5.7, 5.83], [3.24, 7.74, 5.38], [4.46, 10.5, 4.46], [2.25, 4.09, 3.36], [9.43, 2.64, 3.43], [5.71, 2.21, 5.28], [0.22, 4.22, 7.64], [6.56, 9.81, 2.47], [4.1, 8.52, 1.14], [1.03, 2.23, 5.43], [0.39, 8.05, 10.36], [6.54, 1.94, 2.46], [7.43, 6.57, 3.97], [3.84, 3.61, 9.43], [6.66, 3.77, 10.72], [10.51, 10.33, 4.58], [7.2, 9.66, 8.57]]}}, "density": {"method": "The volume that VASP's r²SCAN+rVV10 gave after the learned potential's quench.", "known_error": "It was 4% from the measured density (root mean square) in 45 oxide glasses and dense films.", "g_per_cm3": 2.74}, "thermal_conductivity": {"method": "Calculated by the harmonic theory of Allen and Feldman, in r²SCAN+rVV10 without spin, by our plane-wave PAW DFT code. That relaxed the cell's atoms again at its volume, to 0.003 eV/Å, and found its force constants by perturbation theory, at 500 eV and Γ. They were interpolated to 4×4×4 wavevectors, with the long-ranged forces of the Born charges. A mode's diffusivity sums its couplings to the others by the heat flux, and we gave that sum's delta function a Gaussian's standard deviation of 1.5 meV, which is four spacings of the lower half of the modes. The modes have Bose–Einstein statistics, and the structure is frozen at every temperature. Anharmonicity, the long free paths of sound waves, any electrons' heat and a film's interfaces are left out.", "known_error": "It usually reads low, and it failed its check on films. For about 55 bulk oxide glasses at room temperature, it gave a median 0.8 of the measured value, and 0.65 to 1.1 for eight in ten. About a quarter of those were measured as diffusivities, which we multiplied by our own heat capacities. For 19 oxide and nitride films the median was 0.8 too, but that range was 0.5 to 1.6, and it predicted the changes between one laboratory's films no better than assuming none. In–Zn and In–Ga–Zn oxides read 0.45 to 0.75, and no oxide of Hf or Zr could be checked. Other temperatures are nearly unchecked, and the cold values can be much lower still, as Si₃N₄'s was at 100 K.", "at_300_k_w_per_m_k": 1.04, "along_x_y_and_z_at_300_k_w_per_m_k": [1.07, 1.02, 1.04], "by_temperature_w_per_m_k": {"100 K": 0.462, "150 K": 0.678, "200 K": 0.837, "250 K": 0.954, "300 K": 1.04, "400 K": 1.16, "500 K": 1.23, "600 K": 1.27}}, "dielectric_response": {"method": "Perturbation theory in r²SCAN+rVV10 by our DFT code, on a shifted 2×2×2 mesh, with the ions' part from the harmonic modes at Γ. One soft mode can dominate that part in a cell.", "known_error": "These weren't themselves checked against measurements. In 356 oxide cells both constants were a median 2% above those of a method in VASP, whose static constant erred by about 25% against measured oxides. That one was 1.6 to 1.8 times too high for five of nine films with much La or Zr, and only 0.4 to 0.6 of the four highest measured constants, those of Nb₂O₅, SrTa₂O₆, LaLuO₃ and a bismuth borate.", "electronic_dielectric_constant": 2.52, "static_dielectric_constant": 6.09, "mean_born_charges_e": {"Al": 2.73, "O": -1.7, "Si": 3.19}}, "run_times": ["r²SCAN+rVV10 relaxation, perturbation theory with a field and Allen–Feldman sums in our DFT code (101 atoms): 390 s on 16 vCPUs (AMD EPYC)."]}